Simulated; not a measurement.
{"formula": "BiP2O7", "space_group": "P2_1", "property": "relaxed structure and formation energy", "method": {"name": "r²SCAN", "program": "dft", "known_error": "On oxides and halides in our tests, it missed measured formation enthalpies by 0.07 eV per atom and volumes by 1% on average. Its competing phases and elements may have used any of our builds. Put on one zero, their energies agreed within 0.13 meV per atom in nine of ten, but about one magnetic run in fifty ended in another state."}, "notes": ["The values with spin–orbit coupling rest on a further run, with no atom moved. All the others leave it out. In our tests on four compounds of Pb, formation energies lay 0.12 eV per atom below measured enthalpies on average without the coupling, and 0.03 below with it.", "The hull is built from a list of measured and predicted phases of these elements, in the same method. Most of those were relaxed by a learned potential and then loosely by DFT, which in a few left the potential's cell as it was.", "Without spin–orbit coupling, which lowers free atoms of Tl, Pb, Bi and Po, the cohesive energy is too high.", "The states at the Fermi level are averaged over about 0.1 eV.", "A label such as P1 counts that element's sites, in the structure's order.", "The formation energy is relative to rhombohedral Bi, black P (measured enthalpies usually start from red P or else from white P, which lies higher) and O₂ molecules."], "caution": "Some of these results are doubtful; see the notes after them.", "structure": {"cell": {"a": 5.111, "b": 8.579, "c": 7.375, "beta": 110.13}, "sites": [["Bi", "2a", 0.2164, 0, 0.225], ["P", "2a", 0.2012, 0.7319, 0.5982], ["P", "2a", 0.4072, 0.3166, 0.017], ["O", "2a", 0.059, 0.2004, 0.3502], ["O", "2a", 0.1103, 0.8298, 0.4159], ["O", "2a", 0.2167, 0.4579, -0.0276], ["O", "2a", 0.2586, 0.1605, -0.0017], ["O", "2a", 0.3576, 0.584, 0.5855], ["O", "2a", 0.3998, 0.8098, 0.1014], ["O", "2a", 0.4058, 0.8422, 0.7611]], "relaxed_in": "r²SCAN", "before_relaxation": {"source": "a calculated one from the Materials Project", "space_group": "P2_1", "cell": {"a": 5.204, "b": 8.819, "c": 7.355, "beta": 109.6}, "sites": [["Bi", "2a", 0.2012, 0, 0.2136], ["P", "2a", 0.2165, 0.7171, 0.5806], ["P", "2a", 0.4076, 0.3266, 0.0406], ["O", "2a", 0.042, 0.1871, 0.3669], ["O", "2a", 0.1319, 0.8, 0.3872], ["O", "2a", 0.226, 0.4683, 0.0053], ["O", "2a", 0.2448, 0.1775, 0.0048], ["O", "2a", 0.3778, 0.5703, 0.5845], ["O", "2a", 0.3976, 0.8239, 0.0768], ["O", "2a", 0.4125, 0.8358, 0.7332]]}}, "values": {"formation_energy_eV_per_atom": -1.938, "energy_above_hull_meV_per_atom": 109, "cohesive_energy_eV_per_atom": 4.83, "band_gap_eV": 0.0, "states_at_fermi_level_per_eV_per_atom": 0.28, "unenhanced_sommerfeld_coefficient_mJ_per_K2_per_mol_of_atoms": 0.65, "density_g_per_cm3": 4.19, "volume_Å3_per_atom": 15.18, "magnetic_order": "none", "formation_energy_with_spin_orbit_eV_per_atom": -1.882, "band_gap_with_spin_orbit_eV": 0.0, "states_at_fermi_level_with_spin_orbit_per_eV_per_atom": 0.27, "dimensions_of_bonding": 3, "is_polar": true, "nearest_neighbours_Å": {"P–O": 1.52, "Bi–O": 2.22}, "neighbours": {"Bi": "6 O (2 at 2.22, 3 at 2.23 and 1 at 2.26 Å) [BiO₆ octahedron, angles 84 to 102°]", "P1 and P2": "4 O at 1.52 to 1.60 Å", "O1, O2, O3, O4, O5 and O6": "1 P at 1.52 to 1.53 Å and 1 Bi at 2.22 to 2.26 Å (P–O–Bi 130 to 149°)", "O7": "2 P at 1.60 Å (134° apart)"}, "lowest_mixture_of_other_formulas": [{"formula": "Bi2P4O13", "space_group": "C2/c", "share_of_atoms": 0.95, "formation_energy_eV_per_atom": -2.153, "structure_is_from": "the Materials Project"}, {"formula": "O2", "space_group": "C2/m", "share_of_atoms": 0.05, "formation_energy_eV_per_atom": -0.028, "structure_is_from": "the Materials Project"}], "energy_above_that_mixture_meV_per_atom": 109}, "notes_on_the_results": {"notes": ["DFT reaches this structure both by itself and after a learned potential has taken the relaxation's first steps. No distortion of lower symmetry was looked for, except any that an order of spins or orbitals brings, so the crystal may be unstable against one.", "Through its 6 O, Bi shares corners with 6 P. Through its 4 O, each P shares corners with 3 Bi and 1 P (P–O–P 134°).", "Another structure of this formula, one from the Materials Project in space group P2_1/c, lies 3 meV per atom above the crystal, which counts as a tie, and its volume is about 2% smaller.", "No moments survive from a start with parallel spins.", "It has no gap, as the valence and conduction bands overlap, by at least 0.31 eV.", "With spin–orbit coupling it has no gap, as the valence and conduction bands overlap by at least 0.30 eV. Without it there is none, as they overlap by at least 0.31 eV. The two overlaps come from different k-points, so a change in them needn't all be the coupling's.", "By the formula's charges, its Bi has a partly filled s shell, so in the real crystal those ions may split into two valences and open a gap. In our tests BaBiO₃, SrBiO₃ and BiO₂ were metals with one Bi site, but had gaps in lower forms with two."]}, "run_times": {"relaxation_and_ground_state": ["The learned potential PET-MAD, first guess at the structure, which DFT may not use (20 atoms): 15 s on 4 vCPUs (AMD EPYC).", "r²SCAN single point, 3 runs (20 atoms): from 18 s (60 k-points, light settings) to 39 s (40 k-points, spin-polarised) on 4 vCPUs (AMD EPYC), summing to 88 s.", "r²SCAN single point, 2 runs (20 atoms): 13 s (60 k-points, spin-polarised, light settings) and 28 s (280 k-points) on 16 vCPUs (AMD EPYC).", "r²SCAN relaxation, 2 runs (20 atoms): 18 s (48 k-points, 8 steps) and 31 s (150 k-points, 6 steps) on 16 vCPUs (AMD EPYC).", "r²SCAN single point with band energies, 3 runs (20 atoms, 144 k-points): from 16 s (bands at 20 k-points) to 42 s (bands at 249 k-points) on 16 vCPUs (AMD EPYC), summing to 79 s.", "r²SCAN single point with density of states (20 atoms, 72 k-points, 576-point k-mesh for the density of states): 23 s on 16 vCPUs (AMD EPYC).", "r²SCAN+SOC single point with density of states (20 atoms, 72 k-points, 576-point k-mesh for the density of states): 1.8 min on 16 vCPUs (AMD EPYC).", "r²SCAN+SOC single point with band energies (20 atoms, 72 k-points, bands at 14 k-points): 32 s on 16 vCPUs (AMD EPYC).", "Together these used 95 vCPU-minutes."]}}